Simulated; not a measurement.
{"formula": "Sr2CuGaO3S", "space_group": "P4/nmm", "property": "point defect", "of": {"defect": "Dy on Sr's site", "site": ["Sr", "2c", 0.25, 0.25, 0.1843]}, "method": {"name": "r²SCAN supercell at one k-point, searched from several starting structures in PBEsol, corrected for its size, and set against HSE06's band edges, with the 4f electrons of Dy held in the core, as many as Dy³⁺ has", "program": "VASP 6.6.1, with our DFT code for the band edges and the permittivity, and pydefect 0.10.1 for the correction", "known_error": "This sort of defect wasn't checked systematically, but donors' levels deeper than 0.1 eV were 0.4 eV from measured ones on average, and anion vacancies' 0.6 eV; any level at which the 4f shell of Dy gains or loses an electron is missing, and so is any charge that needs one; formation energies were 0.5 eV off for Schottky and Frenkel pairs, nearly all in halides, and a like calculation of neutral oxygen vacancies was 0.8 eV off."}, "notes": ["Charges from +1 to −1 were calculated, in a supercell of 128 atoms whose images lie 10.9 Å apart. There, at one mean-value k-point, away from Γ, VASP relaxed eleven defect structures with PBEsol, and then, with r²SCAN, the best at each charge that the defect held. A relaxation stops, often at its first step in the second functional, once it is predicted to gain under 4 meV more in the first or 8 meV in the second, and that gain is counted. One that runs out of steps may have up to 50 meV left. The size correction (after Kumagai and Oba) uses a static permittivity of 13.2 to 16.0 by axis. Of two sites it is on the one that is lowest at a charge of +1, by 0.35 eV in PBEsol. Its other charges were started only there, and on another site its levels may differ.", "O₂ is taken as no richer than at 1000 K and 1 bar, and all else is at 0 K.", "Only the nearest neighbours are listed, so longer bonds may be left out.", "The remaining notes are on the crystal's structure and ground state.", "r²SCAN puts Cu's and Ag's filled d levels too high, so such a compound's gap is typically 0.8 to 1.5 eV too narrow, and can close."], "caution": "Some of these results are doubtful; see the notes after them.", "values": {"host_band_gap_eV": 2.06, "stable_charges": [1, 0], "transition_levels": [{"charges": "+1/0", "above_valence_band_eV": 2.04, "below_conduction_band_eV": 0.02, "kind": "shallow donor"}], "formation_energy_with_fermi_level_at_valence_band_top_eV": {"+1": 0.44, "0": 2.48}, "formation_energy_with_fermi_level_in_mid_gap_eV": 1.47, "growth_for_these_energies": {"favours_the_defect": "most", "chemical_potentials_from_elements_at_0_K_eV": {"Dy": -6.2, "Sr": -3.57}, "in_equilibrium_with": ["the phases into which the crystal would decompose, in its place", "solid SrS from the Materials Project", "solid Sr₂Ga₂O₅ from the Materials Project", "solid SrSO₄ from the Materials Project", "solid SrDy₂O₄ from the Materials Project", "solid Sr₃Ga₄O₉ from the Materials Project"]}}, "structure": {"origin_choice": 2, "cell": {"a": 3.858, "c": 15.749}, "sites": [["Sr", "2c", 0.25, 0.25, 0.1843], ["Sr", "2c", 0.25, 0.25, 0.4133], ["Cu", "2a", 0.75, 0.25, 0], ["Ga", "2c", 0.25, 0.25, 0.6884], ["O", "2c", 0.25, 0.25, 0.5693], ["O", "4f", 0.75, 0.25, 0.2884], ["S", "2c", 0.25, 0.25, 0.9099]], "relaxed_in": "r²SCAN", "starting_structure": "a calculated one from the Materials Project"}, "ground_state": {"method": "r²SCAN", "program": "our DFT code", "energy_above_hull_meV_per_atom": 15, "magnetic_order": "none"}, "notes_on_the_results": {"notes": ["Aligned by the mean electrostatic potential, HSE06's valence-band top lies 0.69 eV below r²SCAN's, and its conduction-band bottom 0.18 eV above r²SCAN's, whose gap is 1.19 eV with the supercell's settings. Unless it is said below, a deep level stays put while those edges move, so its depth changes by that edge's shift.", "The level (+1/0) is shallow: no deeper state of its electron was found by a search that began in PBEsol, and a hydrogen-like model with a calculated band mass of 0.31 free-electron masses binds it by roughly 0.019 eV.", "At a charge of +1, it has 4 O at 2.28 Å and 4 S at 3.10 Å, where Sr had 4 O at 2.53 Å and 4 S at 3.11 Å.", "These energies put the crystal 15 meV per atom above its competing phases of other formulas, which is within the functional's error, so it is taken as level with them, which narrows the chemical potentials' range or fixes them.", "The 4f electrons of Dy are held in the core, so any band edge, level or trapping that they would bring is left out. At a charge of −1 the extra electrons spread widely from each of the search's usual starting structures that settled in PBEsol, whose conduction band lies too low. So four distorted starting structures were relaxed again at a k-point where that band lies 1.00 eV higher. None gave a settled structure with those electrons localised in the gap. A DX centre isn't ruled out."]}, "run_times": {"this_property": ["Our DFT code, r²SCAN single point (16 atoms, 36 k-points): 10 s on 4 vCPUs (AMD EPYC).", "Our DFT code, HSE06 single point (16 atoms, 98 k-points): 77 s on 16 vCPUs (AMD EPYC).", "Our DFT code, r²SCAN single point with band energies (16 atoms, 98 k-points, bands at 4 k-points): 14 s on 4 vCPUs (AMD EPYC).", "Our DFT code, r²SCAN DFPT Γ-point phonons, permittivity and Born charges with their ground state (16 atoms, 98 k-points, further k-points of its own for the field's response): 64 s on 16 vCPUs (AMD EPYC).", "pydefect, finite-size charge corrections, 11 runs: 2 to 3 s each on 4 vCPUs (AMD EPYC), summing to 26 s.", "Its runs, timed or not, include those on the perfect crystal, and any on an element, but not those behind its hull of competing phases."]}}